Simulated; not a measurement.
{"fragment": "HfF2", "formula": "HfF2", "face": "HfN(100)", "about": "Part of a network of reactions for the thermal atomic layer deposition of HfN on itself. The slab was cut from the crystal at rev-vdW-DF2's lattice (a = 4.529 Å), and is 6.9 Å thick, with its lowest 50% of atoms held and Hf and N outermost. In rev-vdW-DF2 it had the lowest surface energy of 6 endings with the film's own formula, of 6 low-index faces that aren't polar, each in its smallest cell. In rev-vdW-DF2's tests of this slab with Cl, CO and an adatom, a finer k-mesh than the energies' moved an energy of adsorption by up to 0.02 eV (1.1%), a wider cell (where the site was the same) by 0.01 eV (0.6%), and more held layers by 0.07 eV (3.0%), where the percentages are of those energies' mean size. Its low work function can bring the program's warning of density in the vacuum, but 7.5 Å more vacuum moved the energies of NH₃, NH₂ and Br by at most 0.001 eV (0.1% of their binding). Vibrations are taken on a rigid slab, so by the reduced mass the stretch of a bond to one of its N, other than H's, can be a quarter or more too low.", "method": "Plane-wave PAW DFT. rev-vdW-DF2 made the structures and vibrations, from starts that learned potentials proposed, and r²SCAN+rVV10, optB88-vdW and RPBE are single points on those structures. optB88-vdW is close kin to rev-vdW-DF2, so their agreement shows little, and RPBE has no dispersion, so it binds large fragments too weakly. A star marks what is adsorbed. Each fragment is alone in its cell on a clean face, where a film that grows is crowded and rough. Energies are electronic, with no zero-point energy unless they say so. The slab is Hf40N40, with its lowest 40 atoms held, in a cell of 1.03 nm² by 25 Å, with a dipole correction. Its k-mesh is 2×2 shifted for structures and 3×3 for energies, which are extrapolated from a Gaussian smearing of 0.2 eV. Each energy had a search for lower electronic states. rev-vdW-DF2's also tested for a magnet, and the other methods have spin only where it found one. Free molecules and solids were relaxed in rev-vdW-DF2 too, in cells and meshes of their own, and each method has one cutoff for them and the slab. Atoms count as bonded within 1.22 times the sum of their covalent radii plus 0.1 Å, and hollows of different stacking aren't told apart. Wavenumbers are with the slab held still, so by the reduced mass the stretch of a bond to one of its atoms is too low, by up to about half where that atom is much the lighter.", "search": "The learned potential PET-MAD relaxed 112 starts, which were made by docking it at random sites. It then tried 64 changes to the lowest. Another learned potential relaxed 144 more starts. DFT relaxed 2 of the proposed structures.", "known_errors": ["Against 9 binding energies of H, O and small molecules on Ru, Rh and Ir, derived from measurements, the mean absolute error was 0.33 eV (29% of the mean size) in rev-vdW-DF2, 0.49 (43%) in r²SCAN+rVV10, 0.33 (29%) in optB88-vdW and 0.29 (25%) in RPBE. In rev-vdW-DF2, all of them were too strong. RPBE's error is mostly that of NH₃ and two alkanes, which it binds too weakly or not at all. In rev-vdW-DF2, 7 differences between them of over 0.2 eV (0.61 on average) were 25% off, and 100% had the right sign. So rev-vdW-DF2 missed our pass mark (0.2 eV and 25%, with differences under 50% off and 85% right in sign). Trends between faces are barely tested. No measured case had a halogen, a precursor or a large ligand, or was on Mo or a compound.", "In all 26 whole reactions that were checked against tabulated enthalpies (of metal halides, carbonyls and RuO₄), all four methods put the way from the gaseous precursor to the film too far uphill, by a mean 1.6 to 1.9 eV a molecule (47% to 57% of the mean size). Their spread doesn't show this error, and how it's shared among the steps is unknown.", "A random 75 early fragments were searched again, about three times as hard and from another seed. In rev-vdW-DF2 that found a state over 0.1 eV lower (3% of a mean formation energy) in 6 of them, by at most 0.8 eV. The larger ones among them had had about 50 to 65 starts on PET-MAD, where later ones have 112."], "formation_energy_eV": {"reaction": "Hf(solid) + 2 HF(g) → HfF2* + H2(g)", "rev-vdW-DF2": -4.18, "r²SCAN+rVV10": -4.59, "optB88-vdW": -4.49, "RPBE": -3.43, "range": "1.16 eV, 28% of their mean size (0.41 eV without RPBE)", "signs": "agree"}, "in_rev-vdW-DF2": {"bonded": "Hf to 4 Hf and 1 N; F to 1 Hf (×2)", "bonds_to_the_slab_Å": {"Hf1–N(s)": [2.04], "Hf1–Hf(s)": [3.13, 3.13, 3.13, 3.13], "F2–Hf(s)": [2.28], "F3–Hf(s)": [2.28]}, "own_bonds_Å": {"Hf1–F2": 2.04, "Hf1–F3": 2.04}, "bader_charge_e": -0.36, "bader_charges_e": {"Hf1": 1.22, "F2": -0.79, "F3": -0.79}, "work_function_eV": {"clean": 2.87, "with_it": 3.01}, "d_band_centre_of_the_bonded_atoms_when_clean_eV": 1.44, "largest_move_of_a_slab_atom_Å": 0.11, "wavenumbers_cm-1": "69 89 142 151 162 229 248 448 457", "structure_Å": "Hf1 0.00 0.00 2.01; F2 -1.82 0.91 2.19; F3 1.82 -0.91 2.19; Hf(s) 1.05 2.09 -0.06; Hf(s) 2.09 -1.05 -0.07; Hf(s) -2.09 1.05 -0.07; Hf(s) -1.05 -2.09 -0.06; N(s) 0.00 0.00 -0.03"}, "run_times": ["a search for a fragment's poses with the learned potential PET-MAD (83 atoms): 328 s on 16 vCPUs (AMD EPYC).", "relaxations with a learned potential, and not DFT (83 atoms): 18 s on one shared H100.", "rev-vdW-DF2 relaxation of a slab, 3 runs (80 to 83 atoms): 41 to 489 s each on 16 vCPUs (AMD EPYC, Intel Xeon).", "rev-vdW-DF2 single point on a slab, with a search for lower electronic states, 3 runs (80 to 83 atoms): 50 to 641 s each on 16 vCPUs (AMD EPYC, Intel Xeon).", "r²SCAN+rVV10 single point on a slab, with a search for lower electronic states, 2 runs (80 to 83 atoms): 185 s each on 16 vCPUs (AMD EPYC).", "optB88-vdW single point on a slab, with a search for lower electronic states, 2 runs (80 to 83 atoms): 68 to 86 s each on 16 vCPUs (AMD EPYC, Intel Xeon).", "RPBE single point on a slab, with a search for lower electronic states, 2 runs (80 to 83 atoms): 60 to 173 s each on 16 vCPUs (AMD EPYC, Intel Xeon).", "rev-vdW-DF2 force constants of an adsorbate by finite differences in the DFT code (83 atoms): 310 s on 16 vCPUs (AMD EPYC)."]}